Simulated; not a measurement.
{"series": "A molecule breaks one of a surface atom's bonds (the etchant: HF; the proton's relay: H₂O; the surface: amorphous Si₃N₄ with 4.3 NH₂ and 4.3 NH per nm²; the site: 2; the bond: to *NH (a back bond); the atom's bonds to the solid: 3)", "what_changes": "the atom's end groups", "about": "These values are gathered from the members' own records, and the series may have further members that aren't given here. A pair of members is compared in the methods that have both. The methods disagree on it if two put it in opposite orders, each by more than any stated margin, and it's otherwise too close to tell if one is within that margin. Signs are counted likewise. A percentage is null where the mean size is within the margin. Agreement between methods doesn't show that they're right.", "quantities": [{"quantity": "the adsorption energy, in eV", "methods_and_checks": ["Plane-wave PAW DFT on slabs in VASP 6.6.1, with no zero-point terms. A learned potential proposed the structures, r²SCAN+rVV10 converged them, and any other method is a single point on those. Where 17 saddles from the same search were set against experiments, mostly for small molecules on silicon and metals, r²SCAN+rVV10's energy from the gas was off by 0.38 eV on average (70% of their mean size), and too low in 16. Against seven measured activation energies of eliminations from silanes, halodisilanes and germanes in the gas, r²SCAN+rVV10 with zero-point terms was off by 0.18 eV on average (8%), and missed our mark on the changes between like reactions (0.28 eV off, or about 100% of their mean size). On those molecules ωB97M-V (7%) and CCSD(T) (5%) met our marks. The highest step of one atom's removal didn't predict the measured activation energies of eight whole etches of Si and SiO₂, and missed our mark. Three of those, all by halogens or their atoms, had a stage for which no path to a stable product was found, and the other five were off by 0.8 eV on average (about 80%). These checks, and any counts of repeated searches, are from calculations in our DFT code, another code. The quickest 26 of 28 steps that were searched afresh in both codes had the same sort of outcome, though in one a search found only a part of the path. Their r²SCAN+rVV10 barriers and other energies differed by a mean 0.018 eV (under 2%), and by at most 0.05 eV but for two reaction energies (0.13 and 0.28 eV), whose searches probably found different products. The other 2 weren't compared. RPBE has no dispersion term, so can put a state that dispersion binds, as it does a large adsorbed molecule, far too high. The methods' agreement is therefore also counted without it."], "members": [{"member": "(NH₂)", "note": "Its own record lists a doubt. The bond may stay as a dative one, so this is an addition across it.", "r²SCAN+rVV10": -1.74, "HSE06-D3(BJ)": -1.69, "rev-vdW-DF2": -1.68, "RPBE": -1.02}, {"member": "F", "note": "Its own record lists a doubt.", "r²SCAN+rVV10": -1.66, "HSE06-D3(BJ)": -1.6, "rev-vdW-DF2": -1.6, "RPBE": -0.94}], "agreement": {"margin": 0.03, "all methods but RPBE": {"on_each_member's_sign": {"agree": 2, "disagree": 0}, "on_each_pair's_order": {"agree": 1, "disagree": 0}}, "all methods": {"on_each_member's_sign": {"agree": 2, "disagree": 0}, "on_each_pair's_order": {"agree": 1, "disagree": 0}}, "HSE06-D3(BJ) against r²SCAN+rVV10": {"on_each_member's_sign": {"agree": 2, "disagree": 0}, "on_each_pair's_order": {"agree": 1, "disagree": 0}, "mean_difference": 0.055, "mean_absolute_difference_as_percent_of_the_mean_size": 3.2, "mean_absolute_difference_in_changes_between_members_as_percent_of_their_mean_size": 12.5}, "rev-vdW-DF2 against r²SCAN+rVV10": {"on_each_member's_sign": {"agree": 2, "disagree": 0}, "on_each_pair's_order": {"agree": 1, "disagree": 0}, "mean_difference": 0.06, "mean_absolute_difference_as_percent_of_the_mean_size": 3.5, "mean_absolute_difference_in_changes_between_members_as_percent_of_their_mean_size": 0.0}, "RPBE against r²SCAN+rVV10": {"on_each_member's_sign": {"agree": 2, "disagree": 0}, "on_each_pair's_order": {"agree": 1, "disagree": 0}, "mean_difference": 0.72, "mean_absolute_difference_as_percent_of_the_mean_size": 42.4, "mean_absolute_difference_in_changes_between_members_as_percent_of_their_mean_size": 0.0}}}]}